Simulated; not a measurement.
{"formula": "CaPd6In6", "space_group": "Immm", "property": "relaxed structure and formation energy", "method": {"name": "r²SCAN", "program": "dft", "known_error": "On alloys and other crystals with few anions or none in our tests, it missed measured formation enthalpies by 0.05 eV per atom and volumes by 1.5% on average. Its competing phases and elements may have used any of our builds. Put on one zero, their energies agreed within 0.13 meV per atom in nine of ten, but about one magnetic run in fifty ended in another state."}, "notes": ["A learned potential took the relaxation's first steps, and DFT finished it. No distortion of lower symmetry was looked for, except any that an order of spins or orbitals brings, so the crystal may be unstable against one.", "The hull is built from a list of measured and predicted phases of these elements, in the same method. Most of those were relaxed by a learned potential and then loosely by DFT, which in a few left the potential's cell as it was.", "In our tests the cohesive energies of 22 transition metals missed by 0.4 eV per atom on average, and a compound carries its elements' errors in proportion.", "The states at the Fermi level are averaged over about 0.1 eV.", "A label such as Pd1 counts that element's sites, in the structure's order.", "The formation energy is relative to fcc Ca, fcc Pd (ferromagnetic in r²SCAN, unlike the real metal; the moments lower that metal by about 10 meV per Pd atom) and tetragonal In.", "Our list of phases has no other structure of this formula, so none was compared."], "structure": {"cell": {"a": 5.63, "b": 9.072, "c": 9.733}, "sites": [["Ca", "2a", 0, 0, 0], ["Pd", "4h", 0, 0.2596, 0.5], ["Pd", "8k", 0.25, 0.25, 0.25], ["In", "4g", 0, 0.3375, 0], ["In", "4i", 0, 0, 0.3407], ["In", "4j", 0.5, 0, 0.1767]], "relaxed_in": "r²SCAN", "before_relaxation": {"source": "a calculated one from the Alexandria database", "space_group": "Immm", "cell": {"a": 5.646, "b": 9.173, "c": 9.852}, "sites": [["Ca", "2a", 0, 0, 0], ["Pd", "4h", 0, 0.2602, 0.5], ["Pd", "8k", 0.25, 0.25, 0.25], ["In", "4g", 0, 0.3364, 0], ["In", "4i", 0, 0, 0.3405], ["In", "4j", 0.5, 0, 0.1759]]}}, "values": {"formation_energy_eV_per_atom": -0.592, "energy_above_hull_meV_per_atom": 40, "cohesive_energy_eV_per_atom": 3.75, "band_gap_eV": 0.0, "states_at_fermi_level_per_eV_per_atom": 0.59, "unenhanced_sommerfeld_coefficient_mJ_per_K2_per_mol_of_atoms": 1.38, "density_g_per_cm3": 9.14, "volume_Å3_per_atom": 19.12, "magnetic_order": "none", "dimensions_of_bonding": 3, "is_polar": false, "nearest_neighbours_Å": {"Pd–In": 2.76, "Ca–In": 3.06}, "neighbours": {"Ca": "8 In (2 at 3.06, 4 at 3.30 and 2 at 3.32 Å) and 12 Pd (4 at 3.56 and 8 at 3.61 Å)", "Pd1": "6 In (2 at 2.78, 2 at 2.82 and 2 at 2.95 Å), 4 Pd at 2.81 Å and 2 Ca at 3.56 Å [distorted icosahedron]", "Pd2": "6 In (2 at 2.76, 2 at 2.81 and 2 at 2.92 Å), 4 Pd at 2.81 Å and 2 Ca at 3.61 Å [distorted icosahedron]", "In1": "6 Pd (4 at 2.92 and 2 at 2.95 Å), 7 In (1 at 2.95, 2 at 3.47 and 4 at 3.54 Å) and 1 Ca at 3.06 Å", "In2": "6 Pd (4 at 2.81 and 2 at 2.82 Å), 7 In (1 at 3.10, 2 at 3.24 and 4 at 3.54 Å) and 1 Ca at 3.32 Å", "In3": "6 Pd (4 at 2.76 and 2 at 2.78 Å), 5 In (2 at 3.24, 1 at 3.44 and 2 at 3.47 Å) and 2 Ca at 3.30 Å"}, "lowest_mixture_of_other_formulas": [{"formula": "CaPd3In2", "space_group": "P6mm", "share_of_atoms": 0.462, "formation_energy_eV_per_atom": -0.715, "structure_is_from": "our own calculations"}, {"formula": "Pd2In3", "space_group": "P-3m1", "share_of_atoms": 0.458, "formation_energy_eV_per_atom": -0.556, "structure_is_from": "the Materials Project"}, {"formula": "Pd13In9", "space_group": "P-3m1", "share_of_atoms": 0.081, "formation_energy_eV_per_atom": -0.588, "structure_is_by_analogy": true}], "energy_above_that_mixture_meV_per_atom": 40}, "notes_on_the_results": {"notes": ["The relaxed crystal is itself among the listed phases, one from Alexandria.", "No lower state came from starting with parallel or opposed spins."]}, "run_times": {"relaxation_and_ground_state": ["The learned potential PET-MAD, first guess at the structure, which DFT may not use (13 atoms): 13 s on 4 vCPUs (AMD EPYC).", "r²SCAN single point (13 atoms, 45 k-points, spin-polarised): 3 s on one H100 GPU.", "r²SCAN single point, 9 runs: from 14 s to 68 s (both of those: 13 atoms, 144 k-points, spin-polarised, light settings) on 4 vCPUs, summing to 4.8 min.", "r²SCAN single point (26 atoms, 72 k-points, spin-polarised, light settings): 15 s on 16 vCPUs (AMD EPYC 9R45).", "r²SCAN relaxation (13 atoms, 160 k-points, 5 steps): 42 s on 4 vCPUs (Intel Xeon 6975P-C).", "r²SCAN single point with band energies (13 atoms, 180 k-points, bands at 145 k-points): 3.4 min on 4 vCPUs (AMD EPYC 7R43).", "Together these used 40 vCPU-minutes and 3 s of an H100."]}}